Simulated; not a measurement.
{"material": "amorphous SiO₂/largely crystalline HfO₂ with an oxide layer of 50% Be and 50% Nb", "family": "dipole layers between amorphous silica and largely crystalline hafnia", "design": {"dopant": "Nb", "codopant": "Be", "share": 50}, "added_cations_1e14_per_cm2": {"Be": 3.63, "Nb": 3.63}, "method": "Learned potentials made this structure. NEP89 quenched the two films, and PET-MAD relaxed them, and then, with every mass set to 25 u, melted the middle of the stack at 5000 K, held it at 3200 K for 4.5 ps, cooled it to 1400 K in 9 ps and then to 100 K, and relaxed it. r²SCAN at 500 eV (PAW, Γ point, dipole correction) then relaxed it for up to 12 steps, towards 0.12 eV/Å. Atoms tagged 0 stayed where the potentials put them, and those tagged 2 moved as one body. The undoped stacks' and crystalline oxides' values were calculated beforehand in the DFT code, with the same PAW files. A threshold shift is the vacuum step of a blank, which is the same stack with a layer of HfO₂, less this stack's.", "check_against_measurements": "This method missed its check: for six elements, differences between mean shifts were 0.32 V off, where 0.25 was allowed and predicting no change gives 0.44. That supports a large change's direction, and not its size. The other quantities are unchecked. No measured shift was compared for Be. No measured shift was compared for Nb.", "limits": "There is no silicon channel, gate metal or fixed charge, and the layer was put at the interface by hand. The potentials have no explicit long-range electrostatics. PET-MAD's energies favour large dipoles more than r²SCAN's do, so it probably exaggerates differences between layers. The slab's free faces can set its gap. The melt's height is fixed by an assumed volume for each oxide, which the added thickness mostly repeats.", "note": "This is one small glass. Its step scatters from glass to glass by 0.6 to 1.2 V, depending on the layer, so only the mean of many is a prediction. A state's shares are as the DFT code divides it among the atoms, and another division would give other shares.", "zero_of_the_shifts": "The blank only adds HfO₂ to HfO₂, which should shift nothing, yet its vacuum step lies 0.26 ± 0.05 V from that of the stack with no layer, for an unknown cause. So the zero of these shifts is unsure by about that much, and those from the blank were mostly more negative than the measured ones. This layer's mean shift is negative from the blank and positive from the stack with no layer, so the calculation doesn't show which way it moves a threshold.", "threshold_shift_of_all_cells_V": {"mean": -0.103, "standard_error": 0.074, "cells": 126, "mean_from_the_stack_with_no_layer": 0.166}, "r2SCAN": {"vacuum_step_hafnia_less_silica_eV": -0.088, "slab_gap_eV": 2.603, "highest_filled_state_shares": {"O": 0.96, "Si": 0.0, "Hf": 0.04, "Be": 0.0, "Nb": 0.0}, "lowest_empty_state_shares": {"O": 0.33, "Si": 0.02, "Hf": 0.01, "Be": 0.02, "Nb": 0.63}, "threshold_shift_V": -1.589, "largest_force_left_eV_per_angstrom": 0.495, "dopants": {"Be": {"effective_coordination_number": 2.79, "oxygen_bond_angstrom": 1.538, "share_of_its_oxygens_on_Si": 0.45, "share_of_its_oxygens_on_Hf": 0.36}, "Nb": {"effective_coordination_number": 4.63, "oxygen_bond_angstrom": 1.932, "share_of_its_oxygens_on_Si": 0.29, "share_of_its_oxygens_on_Hf": 0.67}}, "Si_O_Si_bridges": 42, "oxygens_on_one_Si": 12, "O_O_bonds": 0}, "structure_from_the_learned_potentials": {"cell_angstrom": [10.5, 10.5, 29.0], "elements": "O O O O Si O O Si Si Si O O Si O O O O Si Si O O O O O Si Si O Si O O O O O Si Si Si O Si Si Si Si O O O O O O Si O O O O O O O O O O Si Si Si O O Si O O Si O O O Si O O O Hf O O Hf O O O Hf O O Hf O Hf Hf O O O O Hf Hf Hf O O O Hf Hf O O O O O O O Hf Hf Hf Hf O O Hf Hf O O O O Hf O O Hf Hf O Hf O Hf O O O Hf O O O O O O Hf O O O O O Be O O O Be O O Be Nb O Nb O Be O O O Nb O O Nb O O", "tags": "0100101111100111011011101001101010000000011100100110101000010000011011102121121212222122211211122112222222111111122211111211211212121212222212111111111111111111111111", "positions_angstrom": [[6.782, 2.084, 7.622], [0.739, 5.301, 10.783], [2.41, 1.189, 8.419], [6.141, 0.869, 5.382], [1.154, 5.894, 12.214], [6.708, 7.78, 6.65], [6.243, 8.064, 9.694], [9.325, 2.18, 11.321], [0.099, 4.379, 9.663], [6.359, 8.404, 11.314], [1.304, 4.858, 13.441], [4.824, 8.987, 5.503], [7.979, 6.825, 7.068], [10.302, 6.719, 12.602], [4.585, 5.698, 10.44], [2.588, 6.652, 11.982], [10.348, 5.186, 8.304], [2.424, 10.211, 10.901], [7.703, 7.253, 9.765], [9.706, 1.882, 8.024], [2.212, 1.347, 10.858], [7.951, 9.448, 15.391], [7.679, 5.677, 9.902], [5.014, 4.557, 7.819], [5.402, 0.563, 11.349], [10.426, 5.354, 6.688], [1.465, 5.712, 6.236], [9.759, 7.288, 14.017], [2.068, 9.349, 9.544], [2.702, 5.34, 8.514], [1.044, 3.134, 9.419], [10.083, 3.88, 6.132], [9.21, 3.646, 10.455], [9.359, 0.531, 8.858], [7.016, 2.098, 6.009], [4.957, 0.007, 6.11], [5.346, 5.989, 5.56], [6.513, 0.741, 8.479], [1.21, 9.049, 8.142], [5.143, 7.518, 6.17], [9.977, 2.309, 6.478], [7.932, 7.852, 11.313], [10.446, 2.418, 12.454], [5.289, 7.8, 14.9], [9.336, 6.486, 6.193], [7.905, 10.429, 8.497], [4.059, 10.207, 11.119], [2.366, 6.455, 7.387], [0.948, 1.643, 6.143], [6.431, 9.917, 11.874], [5.987, 1.155, 9.95], [7.331, 5.355, 7.258], [8.242, 7.001, 14.533], [8.602, 1.874, 5.669], [3.678, 3.354, 9.672], [1.222, 7.476, 7.932], [6.362, 3.542, 5.609], [3.753, 7.246, 7.033], [2.174, 0.802, 6.823], [4.203, 6.328, 11.916], [5.979, 4.816, 6.538], [10.334, 9.829, 8.417], [5.356, 10.391, 7.708], [4.13, 4.898, 9.135], [1.809, 9.721, 6.795], [5.147, 7.637, 12.056], [2.425, 2.318, 9.59], [3.577, 0.885, 6.002], [9.612, 0.924, 10.389], [5.361, 1.79, 12.454], [10.02, 2.264, 14.005], [8.545, 7.534, 8.388], [7.677, 5.598, 21.792], [9.732, 4.718, 16.277], [2.425, 6.717, 22.088], [2.664, 6.283, 15.825], [2.399, 1.073, 15.906], [9.427, 1.466, 22.09], [5.816, 4.048, 19.751], [7.675, 8.124, 21.6], [5.078, 0.666, 15.542], [4.175, 4.134, 23.188], [4.167, 2.877, 21.605], [5.926, 8.09, 23.551], [2.425, 1.468, 22.09], [6.038, 6.881, 19.776], [5.927, 6.716, 22.083], [4.174, 9.383, 23.186], [2.428, 5.283, 23.618], [7.946, 1.871, 12.076], [6.035, 1.48, 19.906], [0.672, 8.124, 21.602], [4.302, 2.556, 19.487], [6.215, 0.381, 18.008], [3.983, 2.18, 16.273], [5.928, 5.282, 23.612], [0.673, 2.874, 21.607], [5.63, 5.948, 16.67], [4.204, 9.351, 15.613], [5.926, 1.466, 22.088], [9.426, 2.838, 23.56], [2.423, 8.09, 23.558], [5.925, 0.03, 23.615], [2.426, 0.032, 23.616], [4.175, 0.351, 21.796], [7.675, 2.874, 21.604], [9.311, 1.752, 19.938], [8.065, 3.419, 16.285], [1.187, 4.798, 15.383], [9.605, 5.58, 18.229], [5.08, 5.526, 18.584], [4.552, 5.401, 13.191], [0.339, 9.607, 16.55], [0.675, 9.379, 23.187], [7.676, 9.378, 23.185], [9.426, 0.029, 23.616], [3.047, 8.714, 17.131], [5.827, 9.08, 17.009], [9.435, 4.206, 19.687], [0.519, 2.814, 19.538], [9.291, 6.88, 19.821], [7.676, 0.349, 21.798], [4.382, 5.52, 15.168], [7.676, 3.07, 19.5], [9.425, 8.087, 23.554], [7.664, 7.965, 19.464], [7.762, 4.568, 17.941], [7.677, 4.132, 23.185], [4.286, 1.063, 18.045], [9.425, 5.281, 23.614], [0.658, 2.788, 15.032], [0.676, 4.131, 23.191], [2.42, 2.124, 20.018], [5.925, 2.842, 23.556], [0.321, 6.791, 15.168], [0.676, 0.348, 21.797], [0.678, 5.596, 21.798], [2.424, 2.841, 23.562], [9.428, 6.715, 22.085], [4.167, 8.126, 21.602], [7.497, 9.832, 19.021], [4.175, 5.6, 21.797], [7.021, 2.157, 17.597], [9.371, 2.007, 16.733], [9.23, 9.874, 14.621], [10.146, 8.872, 13.89], [1.02, 4.474, 18.309], [3.204, 3.856, 15.343], [1.89, 5.77, 18.44], [0.936, 1.401, 18.142], [8.57, 3.018, 14.245], [1.278, 9.198, 13.509], [0.534, 1.053, 16.442], [6.194, 3.473, 14.978], [1.48, 8.07, 16.417], [0.875, 6.885, 17.82], [7.89, 4.602, 10.838], [9.915, 0.733, 14.498], [8.045, 7.308, 17.458], [3.245, 5.96, 19.03], [6.723, 2.941, 13.175], [1.636, 9.659, 12.159], [2.311, 8.881, 14.684], [7.07, 7.909, 15.9], [4.202, 3.635, 17.778], [7.028, 4.348, 12.107]]}, "structure_after_r2SCAN": {"cell_angstrom": [10.5, 10.5, 29.0], "elements": "O O O O Si O O Si Si Si O O Si O O O O Si Si O O O O O Si Si O Si O O O O O Si Si Si O Si Si Si Si O O O O O O Si O O O O O O O O O O Si Si Si O O Si O O Si O O O Si O O O Hf O O Hf O O O Hf O O Hf O Hf Hf O O O O Hf Hf Hf O O O Hf Hf O O O O O O O Hf Hf Hf Hf O O Hf Hf O O O O Hf O O Hf Hf O Hf O Hf O O O Hf O O O O O O Hf O O O O O Be O O O Be O O Be Nb O Nb O Be O O O Nb O O Nb O O", "tags": "0100101111100111011011101001101010000000011100100110101000010000011011102121121212222122211211122112222222111111122211111211211212121212222212111111111111111111111111", "positions_angstrom": [[6.782, 2.084, 7.622], [0.753, 5.349, 10.747], [2.41, 1.189, 8.419], [6.141, 0.869, 5.382], [1.301, 5.972, 12.125], [6.708, 7.78, 6.65], [6.3, 8.065, 9.689], [9.4, 2.131, 11.381], [0.117, 4.384, 9.671], [6.437, 8.456, 11.298], [1.52, 4.912, 13.31], [4.824, 8.987, 5.503], [7.979, 6.825, 7.068], [10.548, 6.896, 12.568], [4.693, 5.705, 10.385], [2.722, 6.703, 11.818], [10.348, 5.186, 8.304], [2.52, 10.212, 10.851], [7.752, 7.243, 9.785], [9.706, 1.882, 8.024], [2.238, 1.339, 10.847], [8.393, 9.489, 15.613], [7.778, 5.668, 9.958], [5.014, 4.557, 7.819], [5.472, 0.616, 11.314], [10.426, 5.354, 6.688], [1.465, 5.712, 6.236], [10.137, 7.446, 14.027], [2.101, 9.349, 9.514], [2.702, 5.34, 8.514], [1.065, 3.145, 9.417], [10.083, 3.88, 6.132], [9.279, 3.617, 10.53], [9.359, 0.531, 8.858], [7.016, 2.098, 6.009], [4.957, 0.007, 6.11], [5.346, 5.989, 5.56], [6.513, 0.741, 8.479], [1.21, 9.049, 8.142], [5.143, 7.518, 6.17], [9.977, 2.309, 6.478], [8.002, 7.892, 11.3], [10.544, 2.291, 12.507], [5.741, 7.821, 14.823], [9.336, 6.486, 6.193], [7.905, 10.429, 8.497], [4.158, 10.263, 10.973], [2.366, 6.455, 7.387], [0.948, 1.643, 6.143], [6.499, 9.972, 11.839], [6.066, 1.233, 9.937], [7.331, 5.355, 7.258], [8.642, 7.096, 14.546], [8.602, 1.874, 5.669], [3.683, 3.362, 9.68], [1.222, 7.476, 7.932], [6.362, 3.542, 5.609], [3.753, 7.246, 7.033], [2.174, 0.802, 6.823], [4.321, 6.371, 11.85], [5.979, 4.816, 6.538], [10.334, 9.829, 8.417], [5.356, 10.391, 7.708], [4.13, 4.898, 9.135], [1.809, 9.721, 6.795], [5.211, 7.709, 12.02], [2.438, 2.32, 9.592], [3.577, 0.885, 6.002], [9.644, 0.916, 10.386], [5.412, 1.841, 12.406], [10.24, 2.282, 14.091], [8.545, 7.534, 8.388], [8.241, 5.594, 21.731], [10.286, 4.95, 16.307], [2.989, 6.713, 22.028], [3.116, 6.406, 15.697], [2.824, 1.299, 15.851], [9.991, 1.462, 22.029], [6.391, 4.04, 19.693], [8.239, 8.12, 21.539], [5.45, 0.706, 15.26], [4.739, 4.129, 23.128], [4.731, 2.873, 21.544], [6.49, 8.086, 23.49], [2.989, 1.464, 22.029], [6.611, 6.899, 19.734], [6.491, 6.712, 22.022], [4.739, 9.378, 23.126], [2.992, 5.279, 23.557], [8.048, 1.815, 12.173], [6.579, 1.479, 19.804], [1.236, 8.12, 21.541], [4.862, 2.596, 19.386], [6.773, 0.4, 17.934], [4.557, 2.338, 16.115], [6.493, 5.278, 23.551], [1.238, 2.87, 21.546], [6.191, 6.016, 16.541], [4.678, 9.383, 15.496], [6.49, 1.462, 22.027], [9.99, 2.834, 23.499], [2.987, 8.086, 23.497], [6.49, 0.026, 23.554], [2.991, 0.028, 23.555], [4.739, 0.347, 21.735], [8.239, 2.87, 21.543], [9.84, 1.692, 19.912], [8.879, 3.486, 16.441], [1.61, 4.912, 15.263], [10.241, 5.593, 18.332], [5.758, 5.538, 18.49], [4.7, 5.459, 13.112], [0.776, 9.615, 16.478], [1.239, 9.375, 23.126], [8.24, 9.374, 23.124], [9.99, 0.025, 23.556], [3.52, 8.8, 17.064], [6.2, 9.137, 16.949], [9.997, 4.166, 19.711], [1.051, 2.708, 19.434], [9.874, 6.928, 19.787], [8.24, 0.345, 21.737], [4.818, 5.557, 15.095], [8.263, 3.039, 19.489], [9.989, 8.083, 23.494], [8.222, 8.002, 19.447], [8.311, 4.614, 17.979], [8.241, 4.128, 23.124], [4.87, 1.174, 17.861], [9.989, 5.277, 23.553], [0.901, 2.932, 14.981], [1.24, 4.126, 23.13], [2.991, 2.175, 19.929], [6.489, 2.837, 23.495], [0.781, 6.932, 15.08], [1.24, 0.343, 21.736], [1.242, 5.592, 21.737], [2.988, 2.837, 23.501], [9.992, 6.711, 22.024], [4.731, 8.122, 21.541], [8.041, 9.843, 18.942], [4.739, 5.596, 21.736], [7.669, 2.106, 17.442], [10.267, 2.435, 17.312], [9.722, 9.896, 14.976], [10.513, 9.031, 13.953], [1.611, 4.466, 18.378], [3.474, 3.978, 15.383], [2.516, 5.733, 18.389], [1.568, 1.048, 18.252], [8.748, 3.009, 14.383], [1.64, 9.249, 13.547], [1.12, 1.08, 16.536], [6.011, 3.502, 14.843], [1.982, 8.099, 16.391], [1.472, 6.864, 17.79], [7.983, 4.586, 10.893], [10.164, 0.865, 14.879], [8.464, 7.31, 17.463], [3.908, 5.941, 18.882], [6.807, 2.89, 13.22], [1.852, 9.629, 12.146], [2.756, 8.985, 14.627], [7.479, 7.891, 15.945], [4.861, 3.698, 17.649], [7.176, 4.301, 12.182]]}, "run_times": ["melt and quench of 2 cells with the learned potential PET-MAD, 64 runs (166 atoms): 3,505 to 8,430 s each on 4 vCPUs (AMD EPYC).", "r²SCAN relaxation, 128 runs (166 atoms): 115 to 928 s each on 16 vCPUs (AMD EPYC, Intel Xeon).", "HSE06 single point, 4 runs (166 atoms): 408 to 660 s each on 16 vCPUs (AMD EPYC, Intel Xeon)."]}